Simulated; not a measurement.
{"formula": "C22H24N2O18", "space_group": "P-1", "property": "band gap", "method": {"name": "HSE06, without phonons or spin–orbit coupling, but for the values that name the coupling", "program": "dft", "known_error": "In our tests on crystals of molecules or rare-gas atoms, HSE06's gap was 2 to 4.6 eV narrower than our G₀W₀'s and 3.8 narrower than one measured band gap, though 0.3 above one edge of absorption."}, "notes": ["Coordinates of k are in the reciprocal axes of the conventional cell."], "values": {"band_gap_eV": 4.15, "gap_type": "direct", "valence_top_at": "zone-boundary point k = (0.5, 0.5, 0)", "conduction_bottom_at": "zone-boundary point k = (0.5, 0.5, 0)", "least_direct_gap_eV": 4.15, "band_gap_with_spin_orbit_eV": 4.15}, "structure": {"cell": {"a": 7.995, "b": 8.03, "c": 9.617, "alpha": 82.9, "beta": 76.32, "gamma": 74.3}, "sites": [["C", "2i", 0.0292, 0.4802, 0.0711], ["C", "2i", 0.1422, 0.0936, 0.4187], ["C", "2i", 0.2762, 0.4657, 0.451], ["C", "2i", 0.2922, 0.9397, 0.4397], ["C", "2i", 0.3164, 0.9071, 0.5805], ["C", "2i", 0.3989, 0.8395, 0.1781], ["C", "2i", 0.4099, 0.8334, 0.3326], ["C", "2i", 0.4266, 0.3267, 0.4886], ["C", "2i", 0.4493, 0.2946, 0.6291], ["C", "2i", 0.4518, 0.7352, 0.7751], ["C", "2i", 0.4517, 0.7725, 0.6183], ["H", "2i", 0.0031, 0.741, 0.1002], ["H", "2i", 0.0812, 0.5338, 0.8404], ["H", "2i", 0.0714, 0.6453, 0.5274], ["H", "2i", 0.1341, 0.3605, 0.0702], ["H", "2i", 0.137, 0.0128, 0.2391], ["H", "2i", 0.1385, 0.5987, 0.1958], ["H", "2i", 0.1893, 0.0019, 0.9785], ["H", "2i", 0.2089, 0.6356, 0.0199], ["H", "2i", 0.226, 0.9884, 0.6623], ["H", "2i", 0.2789, 0.1337, 0.8854], ["H", "2i", 0.3591, 0.3761, 0.7109], ["H", "2i", 0.4673, 0.2033, 0.0674], ["O", "2i", 0.0742, 0.1139, 0.306], ["O", "2i", 0.0808, 0.2001, 0.5118], ["O", "2i", 0.1763, 0.0849, 0.8963], ["O", "2i", 0.1676, 0.5468, 0.5603], ["O", "2i", 0.2487, 0.8882, 0.1439], ["O", "2i", 0.2606, 0.4988, 0.3262], ["O", "2i", 0.359, 0.6448, 0.8487], ["O", "2i", 0.4542, 0.1835, 0.1769], ["O", "2i", 0.4578, 0.2122, 0.9107], ["N", "2i", 0.0994, 0.623, 0.0988]], "relaxed_in": "r²SCAN+rVV10", "starting_structure": "a measured one from the Crystallography Open Database"}, "ground_state": {"method": "r²SCAN+rVV10", "program": "dft", "energy_above_hull_meV_per_atom": 124, "band_gap_eV": 3.26, "magnetic_order": "none"}, "notes_on_the_results": {"notes": ["Spin–orbit coupling doesn't change the gap in r²SCAN on this structure, and so is taken not to change HSE06's."]}, "run_times": {"this_property": ["HSE06 single point with band energies (66 atoms, 12 k-points, bands at 7 k-points): 64 s on 16 vCPUs (Intel Xeon).", "r²SCAN single point, 2 runs (66 atoms): 20 s (18 k-points) and 30 s (75 k-points) on 16 vCPUs (Intel Xeon).", "r²SCAN single point with band energies, 3 runs (66 atoms, 18 k-points): from 27 s (bands at 15 k-points) to 63 s (bands at 95 k-points) on 16 vCPUs (Intel Xeon), summing to 2.3 min.", "r²SCAN+SOC single point with band energies (66 atoms, 18 k-points, with a search for the band edges over many further k-points): 49 s on 16 vCPUs (Intel Xeon).", "Together these used 81 vCPU-minutes.", "Of these, the runs added for a study of the band edges with spin–orbit coupling (methods run: r²SCAN, r²SCAN+SOC) used 63 vCPU-minutes.", "A calculation may also rest on runs that weren't added for it."]}}